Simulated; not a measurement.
{"formula": "BaNiO2", "space_group": "Cmcm", "property": "point defect", "of": {"defect": "Cl on O's site"}, "method": {"name": "HSE06 supercell at one k-point, with the atoms held where r²SCAN left them after a search in PBEsol, and corrected for its size", "program": "VASP 6.6.1, with our DFT code for the band gap and the permittivities, and pydefect 0.10.1 for the correction", "known_error": "Twenty donors' levels were 0.13 eV from measured ones on average, but the eight deeper than 0.1 eV were 0.3 off and the worst 1.2."}, "notes": ["Charges from +1 to −1 were calculated, in a supercell of 48 atoms whose images lie 9.5 Å apart. There, at one mean-value k-point, away from Γ, VASP relaxed ten defect structures with PBEsol, and then, with r²SCAN, the best at each charge that the defect held. A relaxation stops, often at its first step in the second functional, once it is predicted to gain under 4 meV more in the first or 8 meV in the second, and that gain is counted. One that runs out of steps may have up to 50 meV left. The size correction (after Kumagai and Oba) uses a static permittivity of 11 to 74 by axis.", "Only the nearest neighbours are listed, so longer bonds may be left out. The host's Ni may turn high-spin beside a defect, which wasn't sought, so lower states may have been missed."], "structure": {"cell": {"a": 5.707, "b": 9.254, "c": 4.75}, "sites": [["Ba", "4c", 0, 0.3449, 0.25], ["Ni", "4a", 0, 0, 0], ["O", "8g", 0.2192, 0.0795, 0.25]], "relaxed_in": "r²SCAN", "starting_structure": "a calculated one from the Materials Project"}, "values": {"host_band_gap_eV": 2.68, "stable_charges": [1, 0, -1], "transition_levels": [{"charges": "+1/0", "above_valence_band_eV": 1.24, "below_conduction_band_eV": 1.44}, {"charges": "0/-1", "above_valence_band_eV": 2.41, "below_conduction_band_eV": 0.27}]}, "ground_state": {"method": "r²SCAN", "program": "our DFT code", "energy_above_hull_meV_per_atom": 0, "magnetic_order": "none"}, "notes_on_the_results": {"notes": ["VASP then ran HSE06 on three of the defect's structures and on the perfect cell, with the atoms held. Those are the states that were stable in r²SCAN or might become so, and the hybrid hasn't tested any other charge. The valence-band top is the perfect cell's highest level, moved by r²SCAN's step from its k-point to the true top, and the gap of 2.7 eV is HSE06's by our DFT code.", "As the Fermi level rises through the gap, the defect's charge goes from +1 to 0, then −1. (+1/0) lies 1.24 eV above the valence-band top and 1.44 eV below the conduction-band bottom. (0/−1) lies 2.41 eV above the valence-band top and 0.27 eV below the conduction-band bottom.", "Counting from the valence-band top, the study from r²SCAN's energies, in the same gap, has (+1/0) at 1.29 eV; (0/−1) at 2.02 eV.", "At a charge of +1, it has 2 Ni at 2.24 Å and 4 Ba at 2.90 to 3.01 Å, where O had 2 Ni at 1.88 Å and 4 Ba at 2.70 to 2.95 Å, and lies 0.4 Å off the site. At a charge of 0, with one unpaired electron and 75% of the atoms' spin on two Ni, it has 2 Ni at 2.50 Å, 4 Ba at 2.83 to 2.98 Å and 2 O at 2.89 to 3.04 Å, where O had 2 Ni at 1.88 Å, 1 O at 2.50 Å and 4 Ba at 2.70 to 2.95 Å, and lies 0.6 Å off the site. At a charge of −1, it has 1 O at 2.65 Å, 3 Ba at 2.82 to 2.87 Å and 2 Ni at 3.00 Å, where O had 2 Ni at 1.88 Å and 4 Ba at 2.70 to 2.95 Å (of which 1 Ba is now 3.27 Å away and 2 Ni are now 3.46 to 3.49 Å away), and lies 1.6 Å off the site.", "In the study in r²SCAN, the last electron at a charge of −1 is bound hardly more deeply, if at all, than one that traps itself in the perfect crystal, which gains perhaps 0.61 eV with its self-interaction avoided. So it may belong or pass to the host, and that charge may not be stable. In such a compound of Ni, HSE06's gap may be too wide as well as too narrow, and the levels' depths err with it.", "The remaining notes are on the crystal's structure and ground state.", "At its size, the gap in r²SCAN is typically 20 to 40% too narrow, by our tests, and can be under half the real one."]}, "run_times": {"this_property": ["Our DFT code, r²SCAN single point (8 atoms, 72 k-points): 6 s on 4 vCPUs (AMD EPYC).", "Our DFT code, HSE06 single point with band energies (8 atoms, 126 k-points, bands at 5 k-points): 72 s on 16 vCPUs (AMD EPYC).", "Our DFT code, r²SCAN single point with band energies (8 atoms, 180 k-points, bands at 4 k-points): 7 s on 4 vCPUs (AMD EPYC).", "Our DFT code, r²SCAN DFPT Γ-point phonons, permittivity and Born charges with their ground state (8 atoms, 216 k-points, further k-points of its own for the field's response): 41 s on 16 vCPUs (AMD EPYC).", "Our DFT code, r²SCAN DFPT Γ-point phonons with their ground state (8 atoms, 756 k-points): 35 s on 16 vCPUs (AMD EPYC).", "pydefect, finite-size charge corrections, 11 runs: 2 to 4 s each on 4 vCPUs (AMD EPYC), summing to 29 s.", "Its runs, timed or not, include those on the perfect crystal, and the semilocal search for the defect's structures."]}}